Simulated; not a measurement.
{"series": "Crystals of Ti2 with 4 ligands bound by 1 F, 2 ligands bound by 1 F to 2 metal atoms, 2 ligands bound by 5 C", "what_changes": "the ligands, or the crystal's form", "about": "These values are gathered from the members' own records, and the series may have further members that aren't given here. A pair of members is compared in the methods that have both. The methods disagree on it if two put it in opposite orders, each by more than any stated margin, and it's otherwise too close to tell if one is within that margin. Signs are counted likewise. A percentage is null where the mean size is within the margin. Agreement between methods doesn't show that they're right.", "quantities": [{"quantity": "the static energy of sublimation, in kJ/mol", "methods_and_checks": ["Plane-wave PAW DFT in VASP 6.6.1, at 520 eV, without spin–orbit coupling. rev-vdW-DF2 relaxed the crystal, with its cell and in its starting symmetry unless a mode at Γ proved clearly unstable, and the free molecule. r²SCAN-D4, r²SCAN+rVV10 and, in all but the dearest crystals, PBE0-D4 are single points on those structures. The compound is taken to stay this crystal and to evaporate whole: melting, other crystal forms, the loss of a ligand and decomposition weren't calculated, so a value doesn't show that it can be sublimed. In a check against measurements, rev-vdW-DF2 met our marks for enthalpies and temperatures, but missed our mark for changes between like compounds. They're mostly halides, carbonyls, cyclopentadienyls and β-diketonates, with no amide or alkoxide. Some vibrations, single points and gases' shapes were redone after its first scores. On 69 measured crystals the enthalpy's mean error was 13% in rev-vdW-DF2, 13% in r²SCAN-D4, 19% in r²SCAN+rVV10 and 11% in PBE0-D4, with biases of +8%, +3%, +17% and +3%. Part of that is the measurements', as two of one compound differ by 13% on average, in the 39 that have several. In rev-vdW-DF2 the change between 92 like pairs was off by 14 kJ/mol (81% of its mean size), with the right sign in 40 of the 53 changes of 10 kJ/mol or more. On 29, the kelvins at which a measured pressure is reached were off by 8%, 12%, 8% and 12%, in that order of methods, and the pressures by a mean 1.0, 1.6, 1.0 and 1.7 powers of ten. For the 16 metal-organics, hypothetical packings included, log10 of the calculated pressure over the measured one averaged +1.2, +1.9, +0.1 and +2.4, and 9 M(acac)3's entropies of sublimation were 12 to 20% too high, which r²SCAN+rVV10's high enthalpies offset. Hypothetical packings were off by 24% in 25 enthalpies and 15% in 6 temperatures, in rev-vdW-DF2. The worst temperature, ZrBr4's, was off by -44%."], "members": [{"member": "Ti2(C5Me5)2F6 (C5Me5 is Cc1c(C)c(C)[c-](C)c1C) in P2_1/c, COD 4332700", "rev-vdW-DF2": 146.4, "r²SCAN-D4": 129.4, "r²SCAN+rVV10": 153.0, "PBE0-D4": 123.7}, {"member": "Ti2(C11H17)2F6 (C11H17 is CCc1c(C)c(C)[c-](C)c1C) in P2_1/c, COD 4332701", "rev-vdW-DF2": 156.8, "r²SCAN-D4": 138.4, "r²SCAN+rVV10": 165.6, "PBE0-D4": 129.2}], "agreement": {"margin": 2.0, "all methods": {"on_each_member's_sign": {"agree": 2, "disagree": 0}, "on_each_pair's_order": {"agree": 1, "disagree": 0}}, "r²SCAN-D4 against rev-vdW-DF2": {"on_each_member's_sign": {"agree": 2, "disagree": 0}, "on_each_pair's_order": {"agree": 1, "disagree": 0}, "mean_difference": -17.7, "mean_absolute_difference_as_percent_of_the_mean_size": 11.7, "mean_absolute_difference_in_changes_between_members_as_percent_of_their_mean_size": 13.5}, "r²SCAN+rVV10 against rev-vdW-DF2": {"on_each_member's_sign": {"agree": 2, "disagree": 0}, "on_each_pair's_order": {"agree": 1, "disagree": 0}, "mean_difference": 7.7, "mean_absolute_difference_as_percent_of_the_mean_size": 5.1, "mean_absolute_difference_in_changes_between_members_as_percent_of_their_mean_size": 21.2}, "PBE0-D4 against rev-vdW-DF2": {"on_each_member's_sign": {"agree": 2, "disagree": 0}, "on_each_pair's_order": {"agree": 1, "disagree": 0}, "mean_difference": -25.2, "mean_absolute_difference_as_percent_of_the_mean_size": 16.6, "mean_absolute_difference_in_changes_between_members_as_percent_of_their_mean_size": 47.1}}}]}